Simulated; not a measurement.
{"formula": "C3H6P2O3", "space_group": "Pmn2_1", "property": "electric field gradients and quadrupole couplings", "method": {"name": "r²SCAN+rVV10", "program": "dft", "known_error": "In our tests on 74 crystals, 83 quadrupole couplings of various elements lay typically 10% from the measured ones, and within 25% four times in five, though small ones can be far off."}, "notes": ["The gradients are for atoms at rest. Vzz is the tensor's principal value of largest size. A coupling is the size of eQVzz/h, for the isotope's tabulated quadrupole moment Q (Stone, IAEA, INDC(NDS)-0833, 2021). A site's number counts its element's sites in the structure's order.", "Our tests had no ²H. Where water or a CH₃, NH₃ or NH₄ group turns, a measured coupling is an average, and can be far smaller.", "The remaining notes are on the crystal's structure and ground state.", "In a crystal of molecules, the gap in r²SCAN+rVV10 was typically 35 to 45% narrower than by G₀W₀ in our tests."], "structure": {"cell": {"a": 8.258, "b": 5.699, "c": 6.276}, "sites": [["C", "2a", 0, 0.011, 0], ["C", "4b", 0.1682, 0.3865, 0.1708], ["H", "4b", 0.1074, 0.9419, 0.9203], ["H", "4b", 0.1752, 0.5739, 0.2042], ["H", "4b", 0.2176, 0.668, 0.5976], ["P", "2a", 0, 0.0935, 0.423], ["P", "2a", 0, 0.3346, 0.9816], ["O", "2a", 0, 0.9195, 0.217], ["O", "4b", 0.1533, 0.2636, 0.3727]], "relaxed_in": "r²SCAN+rVV10", "starting_structure": "a measured one from the Crystallography Open Database"}, "values": {"sites": {"C1": {"Vzz_1e21_V_per_m2": 4.75, "asymmetry": 0.19}, "C2": {"Vzz_1e21_V_per_m2": 4.6, "asymmetry": 0.17}, "H1": {"Vzz_1e21_V_per_m2": 2.64, "asymmetry": 0.08, "isotope": "2H", "quadrupole_coupling_size_MHz": 0.183, "highest_NQR_line_MHz": 0.141}, "H2": {"Vzz_1e21_V_per_m2": 2.69, "asymmetry": 0.09, "isotope": "2H", "quadrupole_coupling_size_MHz": 0.186, "highest_NQR_line_MHz": 0.144}, "H3": {"Vzz_1e21_V_per_m2": 2.69, "asymmetry": 0.09, "isotope": "2H", "quadrupole_coupling_size_MHz": 0.186, "highest_NQR_line_MHz": 0.144}, "P1": {"Vzz_1e21_V_per_m2": -16.5, "asymmetry": 0.01}, "P2": {"Vzz_1e21_V_per_m2": -12.1, "asymmetry": 0.0}, "O1": {"Vzz_1e21_V_per_m2": 15.9, "asymmetry": 0.6, "Vzz_axis": "at 17° to its shortest bond (to C)", "isotope": "17O", "quadrupole_coupling_size_MHz": 9.82, "highest_NQR_line_MHz": 2.78}, "O2": {"Vzz_1e21_V_per_m2": 16.1, "asymmetry": 0.61, "Vzz_axis": "at 17° to its shortest bond (to C)", "isotope": "17O", "quadrupole_coupling_size_MHz": 9.95, "highest_NQR_line_MHz": 2.81}}}, "ground_state": {"method": "r²SCAN+rVV10", "program": "dft", "energy_above_hull_meV_per_atom": 326, "magnetic_order": "none"}, "notes_on_the_results": {"notes": ["By Löwdin's projections, O1's p orbital along the axis of Vzz holds 1.33 electrons, and the two across it 1.78 each on average; O2's p orbital along the axis of Vzz holds 1.33 electrons, and the two across it 1.78 each on average. These counts move charge from anions to cations, so they compare only between sites with like neighbours, and to about 0.03 electron. In our tests such counts followed large changes of a gradient, but not always those of about 10%.", "The remaining notes are on the crystal's structure and ground state.", "Its volume ends 5% smaller than in the measured structure from which it began. The calculation leaves out thermal and zero-point expansion."]}, "run_times": {"this_property": ["r²SCAN+rVV10 single point with electric field gradients (28 atoms, 144 k-points): 14 s on 16 vCPUs (Intel Xeon).", "r²SCAN+rVV10 single point (28 atoms, 144 k-points): 19 s on 16 vCPUs (Intel Xeon).", "Together these used 8.8 vCPU-minutes."]}}